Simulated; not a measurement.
{"formula": "EuPtSn", "space_group": "Pnma", "property": "electric field gradients and quadrupole couplings", "method": {"name": "r²SCAN", "program": "dft", "known_error": "These runs use the DFT code's usual PAW data, as the ground state did."}, "notes": ["The gradients are for atoms at rest. Vzz is the tensor's principal value of largest size. A coupling is the size of eQVzz/h, for the isotope's tabulated quadrupole moment Q (Stone, IAEA, INDC(NDS)-0833, 2021).", "Spin–orbit coupling is left out, which can move the gradients at and beside Eu, Pt and Sn. In our tests it moved some heavy elements' by next to nothing, and Bi's in Bi₂Se₃ by over half.", "We haven't compared a gradient at Eu with measurement, so the known error doesn't cover it.", "We haven't compared a gradient at Pt with measurement, so the known error doesn't cover it.", "The gradients are those of the magnetic state, whose order, uneven filling of the orbitals or slight distortion can give a site a gradient or an asymmetry that the structure's symmetry forbids. Where it makes a site's atoms differ, the largest is given. An NQR line leaves out the hyperfine field of that order, which would split it.", "The remaining notes are on the crystal's structure and ground state.", "r²SCAN puts Eu's filled 4f levels too high, which narrows the gap of a compound of divalent Eu or closes it, and its volume can be 5% too small.", "r²SCAN can choose the wrong magnetic order in a metal."], "caution": "Some of these results are doubtful; see the notes after them.", "values": {"sites": {"Eu": {"Vzz_1e21_V_per_m2": 6.27, "asymmetry": 0.28, "isotope": "151Eu", "quadrupole_coupling_size_MHz": 137, "highest_NQR_line_MHz": 40.5}, "Pt": {"Vzz_1e21_V_per_m2": 18.7, "asymmetry": 0.29, "Vzz_axis": "at 85° to its shortest bond (to Sn)"}, "Sn": {"Vzz_1e21_V_per_m2": 9.94, "asymmetry": 0.42}}}, "structure": {"cell": {"a": 7.507, "b": 4.686, "c": 7.962}, "sites": [["Eu", "4c", 0.019, 0.25, 0.1894], ["Pt", "4c", 0.2941, 0.25, 0.9014], ["Sn", "4c", 0.1695, 0.25, 0.5788]], "relaxed_in": "r²SCAN", "starting_structure": "a calculated one from the Materials Project"}, "ground_state": {"method": "r²SCAN", "program": "dft", "energy_above_hull_meV_per_atom": 0, "magnetic_order": "antiferromagnetic"}, "notes_on_the_results": {"notes": ["By Löwdin's projections in the DFT code, Pt's d orbitals hold 9.05 electrons, and dxy + dx²−y² − (dxz + dyz)/2 − dz² is −0.01, with z along the axis of Vzz. These counts move charge from anions to cations, so they compare only between sites with like neighbours, and to about 0.03 electron. A positive imbalance makes Vzz more positive, but uneven p orbitals, which aren't counted, often outweigh it.", "The gradient at Pt is what is left of large parts that cancel.", "At Eu and Sn, a coarser mesh of k-points may change the gradient by up to a quarter, or by 0.04 × 10²¹ V/m² where it is small.", "The remaining notes are on the crystal's structure and ground state.", "Learned potentials relaxed some other structures of this formula and put them higher, and DFT didn't calculate them, so one may still be lower.", "Spin–orbit coupling takes the ground state's density of states at the Fermi level from 0.69 to 1.12 per eV per atom. So large a change may come from a sharp peak, and is then unreliable."]}, "run_times": {"this_property": ["r²SCAN single point with electric field gradients (24 atoms, 360 k-points, spin-polarised): 6.5 min on 16 vCPUs (Intel Xeon).", "r²SCAN single point with electric field gradients on a coarser k-mesh as a check (24 atoms, 160 k-points, spin-polarised): 4.0 min on 16 vCPUs (Intel Xeon).", "r²SCAN single point (24 atoms, 180 k-points, spin-polarised): 2.6 min on 16 vCPUs (AMD EPYC).", "Together these used 3.5 vCPU-hours."]}}